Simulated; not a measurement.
{"formula": "Sc2AuZn", "space_group": "P4/mmm", "property": "Bader charges", "method": {"name": "r²SCAN, with Bader's analysis of the density", "program": "our DFT code", "known_error": "In our tests on over 100 crystals, our DFT code's and VASP's mean charges of an element differed by 0.01 e in the median, and by about 0.3 e at most, in perchlorates, where our DFT code's match a calculation with all the electrons."}, "notes": ["A Bader charge is not an oxidation state: in a salt it's usually smaller, and in an alloy it also counts how the atoms share the space.", "Our own script averages the atoms' charges, and gives any maximum of the density on a bond between two like atoms of a non-metal or metalloid to those atoms.", "Electrons between the atoms, as in an electride, count as an atom's unless the density has a maximum there.", "The values leave out spin–orbit coupling."], "structure": {"cell": {"a": 3.377, "c": 6.611}, "sites": [["Sc", "2g", 0, 0, 0.2535], ["Au", "1c", 0.5, 0.5, 0], ["Zn", "1d", 0.5, 0.5, 0.5]], "relaxed_in": "r²SCAN", "starting_structure": "a calculated one from the Open Quantum Materials Database"}, "values": {"mean_charges_e": {"Sc": 1.55, "Au": -1.8, "Zn": -1.31}, "mean_basin_volumes_Å3": {"Sc": 11.6, "Au": 28.4, "Zn": 23.8}}, "ground_state": {"method": "r²SCAN", "program": "our DFT code", "energy_above_hull_meV_per_atom": 6, "magnetic_order": "none"}, "notes_on_the_results": {"notes": ["The remaining notes are on the crystal's structure and ground state.", "The crystal lies 6 meV per atom above another structure of this formula, one from OQMD in space group P4/mmm too but with its atoms arranged differently."]}, "run_times": {"this_property": ["Our DFT code, r²SCAN single point with Bader charges (4 atoms, 2,744 k-points): 18 s on 4 vCPUs (AMD EPYC)."]}}